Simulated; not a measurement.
{"formula": "Sr2ZnIrO6", "space_group": "P-1", "property": "effective masses", "method": {"name": "r²SCAN without spin–orbit coupling or phonons, as the bare bands' conductivity masses, averaged over each edge's carriers at 300 K", "program": "The DFT code and BoltzTraP2 26.3.1", "known_error": "We have no test on magnets, whose masses depend strongly on the functional."}, "notes": ["A carrier's mass is the harmonic mean over directions.", "The distance to the next band is the least at one k-point, among the states within 0.1 eV of the edge.", "Spin–orbit coupling on its heavy atoms can change the masses markedly.", "The moments are held in their order, which a real crystal may have lost at 300 K. Another order, even of nearly the same energy, can halve or double a heavy mass.", "The remaining notes are on the crystal's structure and ground state.", "The magnetic orders were compared without spin–orbit coupling, which is strong on Ir, and can change which is lowest.", "r²SCAN can choose the wrong magnetic order, or give one to a crystal that really has none."], "caution": "Some of these results are doubtful; see the notes after them.", "structure": {"cell": {"a": 5.549, "b": 5.554, "c": 5.59, "alpha": 60.51, "beta": 60.4, "gamma": 89.93}, "sites": [["Sr", "2i", 0.2484, 0.7484, 0.5006], ["Zn", "1a", 0, 0, 0], ["Ir", "1e", 0.5, 0.5, 0], ["O", "2i", 0.2172, 0.3005, 0.9987], ["O", "2i", 0.2474, 0.2741, 0.481], ["O", "2i", 0.3113, 0.7948, 0.9765]], "relaxed_in": "r²SCAN", "starting_structure": "a calculated one from the Alexandria database"}, "values": {"electron_mass_mₑ": 2.0, "electron_masses_by_direction_mₑ": {"at 7° from b": 1.4, "at 7° from a": 1.4, "normal to the ab plane": 24}, "electron_density_of_states_mass_mₑ": 2.6, "effective_density_of_conduction_states_at_300_K_per_cm3": 1.1e+20, "distance_to_the_next_conduction_band_of_its_spin_eV": 0.23, "hole_mass_mₑ": 2.1, "hole_masses_by_direction_mₑ": {"at 17° from [110]": 1.8, "at 18° from [1−10]": 1.8, "at 8° from the normal to the ab plane": 3.0}, "hole_density_of_states_mass_mₑ": 1.9, "effective_density_of_valence_states_at_300_K_per_cm3": 6.7e+19, "distance_to_the_next_valence_band_of_its_spin_eV": 0.32}, "ground_state": {"method": "r²SCAN", "program": "dft", "energy_above_hull_meV_per_atom": 0, "magnetic_order": "antiferromagnetic"}, "notes_on_the_results": {"notes": ["The gap of these bands, 0.60 eV, is well under HSE06's, 1.74, so their edges may be other states than the real ones, or have other shapes.", "The magnetic cell is twice as large as the crystal's primitive cell. That folds the bands, so the next band can be the same one, brought from another wavevector.", "The remaining notes are on the crystal's structure and ground state.", "The crystal's relaxation began in space group C2/m with 10 atoms in the primitive cell, and didn't keep that symmetry.", "Without a U, the gap in r²SCAN of a compound with moments on an open d shell can be several times too narrow."]}, "run_times": {"this_property": ["r²SCAN single point with band energies, 5 runs (20 atoms, 150 k-points, spin-polarised): from 27 s to 44 s (both of those: bands at 320 k-points) on 16 vCPUs (AMD EPYC), summing to 2.8 min.", "BoltzTraP2, band interpolation and Boltzmann transport (20 atoms, 12 bands, 624 irreducible k-points): 12 s on 4 vCPUs (AMD EPYC).", "Together these used 45 vCPU-minutes."]}}